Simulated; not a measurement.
{"formula": "CsNa2TlI4", "space_group": "P2/m", "property": "refractive index and optical absorption", "method": {"name": "r²SCAN with spin–orbit coupling, by independent particles, with the shift that would give HSE06's gap without the coupling, and without excitons, local fields or phonons", "program": "dft", "known_error": "In our tests it missed 15 measured gaps of compounds of Tl, Pb or Bi by 0.4 eV on average, mostly too low, and eight refractive indices were 4% too high."}, "notes": ["Each transition is smeared by 0.1 eV, which limits how well an onset is placed.", "In our tests on five halides of Tl or Pb, HSE06's gap with the coupling was 0.4 to 1.0 eV narrower than the measured one.", "The remaining notes are on the crystal's structure and ground state.", "Without spin–orbit coupling, the gap in r²SCAN+rVV10 of a halide of Tl or Pb is typically about 10% too narrow.", "With spin–orbit coupling a gap in r²SCAN+rVV10 is usually too narrow, so it needn't be nearer the real one than the gap without."], "values": {"refractive_index_at_long_wavelengths": 1.97, "electronic_permittivity": 3.88, "refractive_index_at_589_nm": 2.06, "refractive_index_at_589_nm_by_polarisation": {"at 5° from a": 2.03, "along b": 2.04, "nearly perpendicular to the ab plane": 2.12}, "birefringence_at_long_wavelengths": 0.071, "birefringence_at_589_nm": 0.091, "abbe_number": 14, "onset_of_direct_absorption_at_1_per_μm_eV": 3.62, "onset_above_band_gap_eV": 0.2, "onset_of_direct_absorption_at_10_per_μm_eV": 3.78, "direct_absorption_at_589_nm_per_μm": 0, "efficiency_of_an_ideal_solar_cell_0.5_μm_thick_by_direct_absorption_percent": 0.8}, "structure": {"cell": {"a": 8.245, "b": 4.739, "c": 8.672, "beta": 108.26}, "sites": [["Cs", "1a", 0, 0, 0], ["Na", "1f", 0, 0.5, 0.5], ["Na", "1g", 0.5, 0, 0.5], ["Tl", "1e", 0.5, 0.5, 0], ["I", "2m", 0.2513, 0, 0.7173], ["I", "2n", 0.2758, 0.5, 0.2922]], "relaxed_in": "r²SCAN+rVV10", "starting_structure": "a calculated one from the Alexandria database"}, "ground_state": {"method": "r²SCAN+rVV10", "program": "dft", "energy_above_hull_meV_per_atom": 44, "magnetic_order": "none"}, "notes_on_the_results": {"notes": ["Every transition is moved up by 0.34 eV, which without the coupling would make the least direct gap 4.06 eV, as in HSE06. The coupling narrows r²SCAN's least direct gap by 0.44 eV, to 3.28 eV, which the shift makes 3.62 eV. It narrows r²SCAN's band gap by 0.38 eV, and the same change turns the 3.80 eV in HSE06 into 3.42 eV.", "The polarisations' onsets lie close together: their spread, from where one reaches 1 per μm to where all do, is 0.01 eV.", "Up to 11 eV, the mean ε₂, smoothed by 0.1 eV, has peaks of 3.4 at 4.1 eV, 3.7 at 4.8 eV and 5.2 at 8.2 eV.", "Without the coupling, by the same functional and shift, absorption would reach 1 per μm at 4.09 eV, which is 0.29 eV above its band gap of 3.80 eV; the spread between polarisations would be 0.15 eV; the index at 589 nm would be 2.02; the Abbe number would be 16.9; a film's efficiency would be 0.0%."]}, "run_times": {"this_property": ["r²SCAN single point, 2 runs (8 atoms): 9 s (32 k-points) and 15 s (120 k-points) on 4 vCPUs.", "r²SCAN single point with band energies (8 atoms, 32 k-points, bands at 89 k-points): 11 s on 16 vCPUs (Intel Xeon).", "r²SCAN single point with band energies, 2 runs (8 atoms, 32 k-points): 15 s (bands at 15 k-points) and 29 s (bands at 52 k-points) on 4 vCPUs.", "HSE06 single point with band energies (8 atoms, 16 k-points, bands at 3 k-points): 14 s on 16 vCPUs (Intel Xeon).", "r²SCAN+SOC single point with band energies (8 atoms, 32 k-points, with a search for the band edges over many further k-points): 26 s on 16 vCPUs (Intel Xeon).", "r²SCAN+SOC single point with independent-particle optics (8 atoms, 45 k-points, 1,215-point k-mesh for the optics, 216 bands): 4.7 min on 16 vCPUs (AMD EPYC).", "r²SCAN single point with independent-particle optics (8 atoms, 45 k-points, 1,215-point k-mesh for the optics, 108 bands): 42 s on 16 vCPUs (Intel Xeon).", "r²SCAN single point with independent-particle optics (8 atoms, 54 k-points, 108 bands, k·p interpolation between the k-points): 76 s on 4 vCPUs (Intel Xeon).", "Together these used 1.8 vCPU-hours."]}}